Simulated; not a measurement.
{"material": "amorphous BeO on 4H-SiC", "family": "amorphous insulators on GaN and silicon carbide", "design": {"channel": "4H-SiC", "host": "Be", "guest": "Be", "share": 0.4, "nitrogen": 0}, "what": "one periodic stack of amorphous BeO and 4H-SiC(0001), with two interfaces", "formula": "Be71C120H24O83Si120", "method": "Quenched from the melt with the learned potential PET-MAD, and partly relaxed in r²SCAN with the channel's inner planes held. The barriers use this stack's line-up, HSE06 edges for the channel, and dielectric-dependent PBE0 edges for the vibrating glass. The channel is two mirrored halves, whose backs are capped with hydrogen and face each other across a gap.", "check_against_measurements": {"summary": "Barriers for holes were compared with 18 photoemission values from three groups, mostly of simple oxides on GaN. A change of insulator within one group's values was 0.63 eV off, against 1.03 eV for predicting no change, but among the metal oxides alone it was hardly better than predicting no change. Barriers for electrons failed the same check (1.6 eV off, no better than no change), and oxynitrides, the interface's own dipole and the other properties are unchecked.", "properties": {"barrier for holes": {"bar": "missed, with an error in a change of 0.63 eV, where 0.5 was allowed and predicting no change gives 1.03", "least_change_taken_as_resolved": "0.65 eV"}}, "failed": {"barrier for electrons": "an error in a change of 1.63 eV, against a bar of 0.50 and 1.60 for predicting no change"}}, "known_limit": "Against 12 measured cases on GaN and SiC, ten of this method's conduction edges were within about 0.8 eV, as often high as low. MgO's was about 3 eV too low, and that of an oxide of Al and Ti 1.5 eV too high. So a change in the barrier for electrons between insulators was no better than predicting none.", "caveats": ["By our own rule, a cell is partly crystallised if its cations' strongest Bragg peak is over half a perfect crystal's. Glassy ones have 0.15 to 0.4 of it, and some lie between.", "The hybrid's gaps of these glasses can miss those of real films by about 2 eV either way. Silica's is 9.9 eV against a measured 8.9 (Afanas'ev and Stesmans, 2000), and MgO's barriers on GaN are 2.3 eV for holes and 0.1 for electrons, against a measured 1.2 and 2.8 (Supardan and colleagues, 2019)."], "quench_ps": 13.8, "partly_crystallised": false, "strongest_bragg_peak_of_the_cations": 0.211, "barriers_ev": {"electrons": 3.628, "holes": 1.57}, "r2scan_gap_at_one_k_point_ev": 1.396, "largest_force_left_ev_angstrom": 0.023, "structure_from_learned_potential": {"lattice_angstrom": [[9.228, 5.328, 0.0], [-9.228, 5.328, 0.0], [0.0, 0.0, 44.994]], "sites_fractional": [["Si", 0.0017, 0.5058, 0.6101], ["Si", 0.1723, 0.832, 0.6104], ["Si", 0.0012, 0.997, 0.6067], ["Si", 0.1581, 0.3223, 0.61], ["Si", 0.332, 0.6606, 0.6077], ["Si", 0.3326, 0.1692, 0.6072], ["Si", 0.4969, 0.4989, 0.6075], ["Si", 0.6738, 0.834, 0.6084], ["Si", 0.5057, 0.9974, 0.6111], ["Si", 0.6599, 0.3338, 0.6098], ["Si", 0.837, 0.6683, 0.6096], ["Si", 0.833, 0.1642, 0.6093], ["C", 0.1686, 0.6667, 0.5946], ["C", 0.3378, 0.0007, 0.597], ["C", 0.165, 0.1641, 0.5935], ["C", 0.3275, 0.4925, 0.5949], ["C", 0.5021, 0.8302, 0.5959], ["C", 0.4989, 0.3342, 0.5938], ["C", 0.6683, 0.6651, 0.5955], ["C", 0.8355, 0.0009, 0.5937], ["C", 0.6668, 0.1676, 0.5965], ["C", 0.8318, 0.4987, 0.5965], ["C", 0.004, 0.8308, 0.5949], ["C", 0.9985, 0.3349, 0.5967], ["Si", 0.1667, 0.6667, 0.553], ["Si", 0.3342, 0.9997, 0.5537], ["Si", 0.1663, 0.1667, 0.5523], ["Si", 0.3316, 0.498, 0.5529], ["Si", 0.5004, 0.8332, 0.5534], ["Si", 0.5, 0.3336, 0.5524], ["Si", 0.6673, 0.6666, 0.5531], ["Si", 0.8336, 0.0004, 0.5525], ["Si", 0.6665, 0.1669, 0.5537], ["Si", 0.833, 0.4997, 0.5536], ["Si", 0.0009, 0.8325, 0.553], ["Si", 0.9999, 0.3339, 0.5537], ["C", 0.1667, 0.5, 0.5392], ["C", 0.3333, 0.8333, 0.5392], ["C", 0.1667, 1.0, 0.5392], ["C", 0.3333, 0.3333, 0.5392], ["C", 0.5, 0.6667, 0.5392], ["C", 0.5, 0.1667, 0.5392], ["C", 0.6667, 0.5, 0.5392], ["C", 0.8333, 0.8333, 0.5392], ["C", 0.6667, 1.0, 0.5392], ["C", 0.8333, 0.3333, 0.5392], ["C", 0.0, 0.6667, 0.5392], ["C", 0.0, 0.1667, 0.5392], ["Si", 0.1667, 0.5, 0.4971], ["Si", 0.3333, 0.8333, 0.4971], ["Si", 0.1667, 1.0, 0.4971], ["Si", 0.3333, 0.3333, 0.4971], ["Si", 0.5, 0.6667, 0.4971], ["Si", 0.5, 0.1667, 0.4971], ["Si", 0.6667, 0.5, 0.4971], ["Si", 0.8333, 0.8333, 0.4971], ["Si", 0.6667, 1.0, 0.4971], ["Si", 0.8333, 0.3333, 0.4971], ["Si", 0.0, 0.6667, 0.4971], ["Si", 0.0, 0.1667, 0.4971], ["C", 0.1667, 0.6667, 0.4831], ["C", 0.3333, 0.0, 0.4831], ["C", 0.1667, 0.1667, 0.4831], ["C", 0.3333, 0.5, 0.4831], ["C", 0.5, 0.8333, 0.4831], ["C", 0.5, 0.3333, 0.4831], ["C", 0.6667, 0.6667, 0.4831], ["C", 0.8333, 0.0, 0.4831], ["C", 0.6667, 0.1667, 0.4831], ["C", 0.8333, 0.5, 0.4831], ["C", 0.0, 0.8333, 0.4831], ["C", 0.0, 0.3333, 0.4831], ["Si", 0.1667, 0.6667, 0.4412], ["Si", 0.3333, 0.0, 0.4412], ["Si", 0.1667, 0.1667, 0.4412], ["Si", 0.3333, 0.5, 0.4412], ["Si", 0.5, 0.8333, 0.4412], ["Si", 0.5, 0.3333, 0.4412], ["Si", 0.6667, 0.6667, 0.4412], ["Si", 0.8333, 0.0, 0.4412], ["Si", 0.6667, 0.1667, 0.4412], ["Si", 0.8333, 0.5, 0.4412], ["Si", 0.0, 0.8333, 0.4412], ["Si", 0.0, 0.3333, 0.4412], ["C", 1.0, 0.5, 0.4273], ["C", 0.1667, 0.8333, 0.4273], ["C", 0.0, 0.0, 0.4273], ["C", 0.1667, 0.3333, 0.4273], ["C", 0.3333, 0.6667, 0.4273], ["C", 0.3333, 0.1667, 0.4273], ["C", 0.5, 0.5, 0.4273], ["C", 0.6667, 0.8333, 0.4273], ["C", 0.5, 1.0, 0.4273], ["C", 0.6667, 0.3333, 0.4273], ["C", 0.8333, 0.6667, 0.4273], ["C", 0.8333, 0.1667, 0.4273], ["Si", 1.0, 0.5, 0.3852], ["Si", 0.1667, 0.8333, 0.3852], ["Si", 0.0, 0.0, 0.3852], ["Si", 0.1667, 0.3333, 0.3852], ["Si", 0.3333, 0.6667, 0.3852], ["Si", 0.3333, 0.1667, 0.3852], ["Si", 0.5, 0.5, 0.3852], ["Si", 0.6667, 0.8333, 0.3852], ["Si", 0.5, 1.0, 0.3852], ["Si", 0.6667, 0.3333, 0.3852], ["Si", 0.8333, 0.6667, 0.3852], ["Si", 0.8333, 0.1667, 0.3852], ["C", 0.1667, 0.6667, 0.3712], ["C", 0.3333, 0.0, 0.3712], ["C", 0.1667, 0.1667, 0.3712], ["C", 0.3333, 0.5, 0.3712], ["C", 0.5, 0.8333, 0.3712], ["C", 0.5, 0.3333, 0.3712], ["C", 0.6667, 0.6667, 0.3712], ["C", 0.8333, 0.0, 0.3712], ["C", 0.6667, 0.1667, 0.3712], ["C", 0.8333, 0.5, 0.3712], ["C", 0.0, 0.8333, 0.3712], ["C", 0.0, 0.3333, 0.3712], ["H", 0.1667, 0.6667, 0.3474], ["H", 0.3333, 0.0, 0.3474], ["H", 0.1667, 0.1667, 0.3474], ["H", 0.3333, 0.5, 0.3474], ["H", 0.5, 0.8333, 0.3474], ["H", 0.5, 0.3333, 0.3474], ["H", 0.6667, 0.6667, 0.3474], ["H", 0.8333, 0.0, 0.3474], ["H", 0.6667, 0.1667, 0.3474], ["H", 0.8333, 0.5, 0.3474], ["H", 0.0, 0.8333, 0.3474], ["H", 0.0, 0.3333, 0.3474], ["Si", 0.9988, 0.5026, 0.0066], ["Si", 0.1714, 0.8428, 0.9979], ["Si", 0.9993, 0.012, 0.9993], ["Si", 0.1745, 0.3398, 0.9994], ["Si", 0.3383, 0.667, 0.9984], ["Si", 0.3288, 0.1669, 0.0012], ["Si", 0.5054, 0.5017, 0.0012], ["Si", 0.6634, 0.8323, 0.0022], ["Si", 0.4968, 0.0078, 0.0007], ["Si", 0.6612, 0.3331, 0.9999], ["Si", 0.831, 0.6761, 0.9974], ["Si", 0.8242, 0.1643, 0.0003], ["C", 0.1686, 0.6695, 0.0117], ["C", 0.3315, 0.0031, 0.0155], ["C", 0.1659, 0.1723, 0.0148], ["C", 0.3369, 0.5037, 0.0141], ["C", 0.4965, 0.8372, 0.0134], ["C", 0.4982, 0.333, 0.0147], ["C", 0.6673, 0.6683, 0.0157], ["C", 0.8305, 0.0021, 0.0143], ["C", 0.6658, 0.1714, 0.0149], ["C", 0.8316, 0.5044, 0.0119], ["C", 0.0011, 0.8402, 0.0114], ["C", 0.9999, 0.3339, 0.012], ["Si", 0.1679, 0.668, 0.0559], ["Si", 0.3328, 0.0007, 0.0564], ["Si", 0.1667, 0.1675, 0.0562], ["Si", 0.3345, 0.5007, 0.056], ["Si", 0.499, 0.8337, 0.0558], ["Si", 0.4994, 0.3327, 0.0563], ["Si", 0.6671, 0.667, 0.0566], ["Si", 0.8329, 0.0, 0.0561], ["Si", 0.666, 0.167, 0.0564], ["Si", 0.8324, 0.501, 0.056], ["Si", 0.0002, 0.8353, 0.0547], ["Si", 0.0001, 0.3327, 0.0561], ["C", 0.1667, 0.5, 0.0698], ["C", 0.3333, 0.8333, 0.0698], ["C", 0.1667, 1.0, 0.0698], ["C", 0.3333, 0.3333, 0.0698], ["C", 0.5, 0.6667, 0.0698], ["C", 0.5, 0.1667, 0.0698], ["C", 0.6667, 0.5, 0.0698], ["C", 0.8333, 0.8333, 0.0698], ["C", 0.6667, 1.0, 0.0698], ["C", 0.8333, 0.3333, 0.0698], ["C", 0.0, 0.6667, 0.0698], ["C", 0.0, 0.1667, 0.0698], ["Si", 0.1667, 0.5, 0.1119], ["Si", 0.3333, 0.8333, 0.1119], ["Si", 0.1667, 1.0, 0.1119], ["Si", 0.3333, 0.3333, 0.1119], ["Si", 0.5, 0.6667, 0.1119], ["Si", 0.5, 0.1667, 0.1119], ["Si", 0.6667, 0.5, 0.1119], ["Si", 0.8333, 0.8333, 0.1119], ["Si", 0.6667, 1.0, 0.1119], ["Si", 0.8333, 0.3333, 0.1119], ["Si", 0.0, 0.6667, 0.1119], ["Si", 0.0, 0.1667, 0.1119], ["C", 0.1667, 0.6667, 0.1259], ["C", 0.3333, 0.0, 0.1259], ["C", 0.1667, 0.1667, 0.1259], ["C", 0.3333, 0.5, 0.1259], ["C", 0.5, 0.8333, 0.1259], ["C", 0.5, 0.3333, 0.1259], ["C", 0.6667, 0.6667, 0.1259], ["C", 0.8333, 0.0, 0.1259], ["C", 0.6667, 0.1667, 0.1259], ["C", 0.8333, 0.5, 0.1259], ["C", 0.0, 0.8333, 0.1259], ["C", 0.0, 0.3333, 0.1259], ["Si", 0.1667, 0.6667, 0.1679], ["Si", 0.3333, 0.0, 0.1679], ["Si", 0.1667, 0.1667, 0.1679], ["Si", 0.3333, 0.5, 0.1679], ["Si", 0.5, 0.8333, 0.1679], ["Si", 0.5, 0.3333, 0.1679], ["Si", 0.6667, 0.6667, 0.1679], ["Si", 0.8333, 0.0, 0.1679], ["Si", 0.6667, 0.1667, 0.1679], ["Si", 0.8333, 0.5, 0.1679], ["Si", 0.0, 0.8333, 0.1679], ["Si", 0.0, 0.3333, 0.1679], ["C", 1.0, 0.5, 0.1817], ["C", 0.1667, 0.8333, 0.1817], ["C", 0.0, 0.0, 0.1817], ["C", 0.1667, 0.3333, 0.1817], ["C", 0.3333, 0.6667, 0.1817], ["C", 0.3333, 0.1667, 0.1817], ["C", 0.5, 0.5, 0.1817], ["C", 0.6667, 0.8333, 0.1817], ["C", 0.5, 1.0, 0.1817], ["C", 0.6667, 0.3333, 0.1817], ["C", 0.8333, 0.6667, 0.1817], ["C", 0.8333, 0.1667, 0.1817], ["Si", 1.0, 0.5, 0.2238], ["Si", 0.1667, 0.8333, 0.2238], ["Si", 0.0, 0.0, 0.2238], ["Si", 0.1667, 0.3333, 0.2238], ["Si", 0.3333, 0.6667, 0.2238], ["Si", 0.3333, 0.1667, 0.2238], ["Si", 0.5, 0.5, 0.2238], ["Si", 0.6667, 0.8333, 0.2238], ["Si", 0.5, 1.0, 0.2238], ["Si", 0.6667, 0.3333, 0.2238], ["Si", 0.8333, 0.6667, 0.2238], ["Si", 0.8333, 0.1667, 0.2238], ["C", 0.1667, 0.6667, 0.2379], ["C", 0.3333, 0.0, 0.2379], ["C", 0.1667, 0.1667, 0.2379], ["C", 0.3333, 0.5, 0.2379], ["C", 0.5, 0.8333, 0.2379], ["C", 0.5, 0.3333, 0.2379], ["C", 0.6667, 0.6667, 0.2379], ["C", 0.8333, 0.0, 0.2379], ["C", 0.6667, 0.1667, 0.2379], ["C", 0.8333, 0.5, 0.2379], ["C", 0.0, 0.8333, 0.2379], ["C", 0.0, 0.3333, 0.2379], ["H", 0.1667, 0.6667, 0.2616], ["H", 0.3333, 0.0, 0.2616], ["H", 0.1667, 0.1667, 0.2616], ["H", 0.3333, 0.5, 0.2616], ["H", 0.5, 0.8333, 0.2616], ["H", 0.5, 0.3333, 0.2616], ["H", 0.6667, 0.6667, 0.2616], ["H", 0.8333, 0.0, 0.2616], ["H", 0.6667, 0.1667, 0.2616], ["H", 0.8333, 0.5, 0.2616], ["H", 0.0, 0.8333, 0.2616], ["H", 0.0, 0.3333, 0.2616], ["Be", 0.9061, 0.5875, 0.6646], ["O", 0.6322, 0.1933, 0.6908], ["Be", 0.3357, 0.1509, 0.6915], ["Be", 0.4192, 0.1667, 0.7861], ["O", 0.6497, 0.8087, 0.9667], ["Be", 0.5316, 0.0173, 0.9073], ["Be", 0.0064, 0.7975, 0.8798], ["O", 0.2349, 0.3068, 0.7286], ["Be", 0.5793, 0.6484, 0.8497], ["Be", 0.3451, 0.5202, 0.8201], ["O", 0.5422, 0.8886, 0.9221], ["Be", 0.3247, 0.9558, 0.8865], ["O", 0.8203, 0.4832, 0.6894], ["Be", 0.0581, 0.9987, 0.8503], ["Be", 0.0821, 0.1821, 0.8949], ["O", 0.3658, 0.4693, 0.7882], ["O", 0.008, 0.9936, 0.6431], ["O", 0.2135, 0.6742, 0.6933], ["Be", 0.7692, 0.5507, 0.8577], ["O", 0.4666, 0.9634, 0.8751], ["O", 0.6785, 0.9629, 0.6933], ["O", 0.067, 0.3113, 0.8787], ["Be", 0.1866, 0.6629, 0.6597], ["O", 0.8295, 0.1457, 0.6459], ["O", 0.4784, 0.3432, 0.916], ["Be", 0.6423, 0.1779, 0.7247], ["Be", 0.6077, 0.8188, 0.9028], ["O", 0.5594, 0.023, 0.7382], ["Be", 0.5198, 0.3835, 0.881], ["Be", 0.3821, 0.3404, 0.7835], ["O", 0.58, 0.6812, 0.9218], ["O", 0.3023, 0.5043, 0.9096], ["O", 0.8674, 0.8668, 0.6922], ["O", 0.3099, 0.1582, 0.9649], ["Be", 0.3965, 0.5618, 0.6609], ["O", 0.6454, 0.3216, 0.9633], ["O", 0.5227, 0.5309, 0.8738], ["O", 0.3603, 0.0452, 0.9159], ["Be", 0.7454, 0.6869, 0.7541], ["O", 0.628, 0.22, 0.8213], ["Be", 0.0332, 0.5949, 0.8066], ["Be", 0.6423, 0.3883, 0.7532], ["O", 0.9968, 0.5837, 0.7396], ["O", 0.2535, 0.4494, 0.8459], ["O", 0.2918, 0.1907, 0.8024], ["O", 0.1496, 0.1606, 0.8553], ["Be", 0.5054, 0.6328, 0.7857], ["Be", 0.3633, 0.3933, 0.7064], ["Be", 0.7918, 0.8321, 0.8616], ["Be", 0.0747, 0.5057, 0.7552], ["O", 0.6667, 0.6687, 0.7831], ["Be", 0.2778, 0.496, 0.9426], ["Be", 0.5449, 0.0648, 0.8096], ["Be", 0.7278, 0.3162, 0.8976], ["O", 0.3257, 0.1934, 0.643], ["Be", 0.5079, 0.058, 0.6768], ["Be", 0.984, 0.5345, 0.8857], ["Be", 0.46, 0.5451, 0.9031], ["Be", 0.415, 0.9429, 0.7561], ["Be", 0.2826, 0.5955, 0.7078], ["O", 0.2343, 0.5494, 0.7398], ["Be", 0.5618, 0.9229, 0.8565], ["O", 0.6492, 0.1741, 0.9153], ["O", 0.9271, 0.1365, 0.9138], ["O", 0.0055, 0.0625, 0.9641], ["O", 0.0402, 0.262, 0.8136], ["Be", 0.1876, 0.3921, 0.7478], ["O", 0.127, 0.279, 0.6464], ["O", 0.9224, 0.4289, 0.8118], ["O", 0.7045, 0.8501, 0.6444], ["O", 0.7289, 0.3217, 0.7407], ["O", 0.3183, 0.6376, 0.6443], ["Be", 0.0391, 0.398, 0.7993], ["O", 0.1462, 0.574, 0.787], ["Be", 0.2032, 0.4814, 0.8782], ["Be", 0.9043, 0.9486, 0.7556], ["Be", 0.9238, 0.6603, 0.7584], ["O", 0.8533, 0.6865, 0.6464], ["O", 0.6268, 0.3422, 0.6456], ["O", 0.5357, 0.9921, 0.647], ["O", 0.1925, 0.1731, 0.9158], ["O", 0.4938, 0.3112, 0.7684], ["O", 0.8009, 0.1539, 0.964], ["O", 0.1945, 0.3477, 0.9628], ["Be", 0.7646, 0.3679, 0.8145], ["Be", 0.8328, 0.9876, 0.7043], ["O", 0.3533, 0.6505, 0.9619], ["O", 0.4973, 0.039, 0.9651], ["O", 0.426, 0.0306, 0.7857], ["O", 0.5659, 0.9446, 0.8229], ["Be", 0.1738, 0.1788, 0.9494], ["Be", 0.1498, 0.7276, 0.7214], ["Be", 0.1589, 0.724, 0.8596], ["Be", 0.9712, 0.2008, 0.6647], ["Be", 0.5896, 0.3134, 0.8428], ["O", 0.1222, 0.7264, 0.8275], ["Be", 0.2894, 0.6848, 0.7651], ["O", 0.0138, 0.5407, 0.6465], ["O", 0.3732, 0.5344, 0.6936], ["O", 0.1888, 0.8163, 0.6465], ["Be", 0.6626, 0.6724, 0.9511], ["O", 0.143, 0.5931, 0.8772], ["O", 0.786, 0.9602, 0.7401], ["Be", 0.5124, 0.7684, 0.9446], ["O", 0.7446, 0.6973, 0.8419], ["O", 0.065, 0.9449, 0.8191], ["Be", 0.6526, 0.9615, 0.727], ["O", 0.2704, 0.8057, 0.7475], ["O", 0.4346, 0.2647, 0.8548], ["Be", 0.8557, 0.8447, 0.659], ["O", 0.176, 0.1105, 0.6901], ["O", 0.028, 0.074, 0.7725], ["Be", 0.7551, 0.6302, 0.8086], ["O", 0.9267, 0.675, 0.7933], ["O", 0.7474, 0.5502, 0.7447], ["Be", 0.335, 0.0037, 0.9496], ["O", 0.4782, 0.491, 0.6442], ["O", 0.0335, 0.334, 0.7624], ["O", 0.488, 0.6675, 0.8246], ["Be", 0.0121, 0.204, 0.782], ["Be", 0.8334, 0.4768, 0.7246], ["Be", 0.1257, 0.0687, 0.7968], ["O", 0.9121, 0.8075, 0.7462], ["O", 0.6539, 0.8483, 0.8701], ["O", 0.9673, 0.1573, 0.6969], ["O", 0.8063, 0.6777, 0.9623], ["Be", 0.4739, 0.3442, 0.6579], ["O", 0.3565, 0.0197, 0.6866], ["Be", 0.2079, 0.8869, 0.6795], ["O", 0.9453, 0.9017, 0.8738], ["Be", 0.6811, 0.9806, 0.6601], ["Be", 0.3429, 0.1854, 0.9138], ["Be", 0.6513, 0.1719, 0.9493], ["O", 0.5282, 0.4998, 0.965], ["O", 0.6746, 0.39, 0.8747], ["O", 0.7077, 0.4736, 0.8238], ["Be", 0.0466, 0.7974, 0.813], ["O", 0.9169, 0.6317, 0.876], ["O", 0.4434, 0.3207, 0.692], ["Be", 0.2963, 0.2158, 0.8391], ["Be", 0.5445, 0.3777, 0.9469], ["Be", 0.6982, 0.3402, 0.6771], ["O", 0.0821, 0.8074, 0.7017], ["Be", 0.9402, 0.2747, 0.8992], ["Be", 0.8977, 0.1031, 0.9456], ["O", 0.4521, 0.7459, 0.7761], ["O", 0.8921, 0.3878, 0.9013], ["Be", 0.1143, 0.2932, 0.8453], ["O", 0.2048, 0.8635, 0.9632], ["Be", 0.1566, 0.1341, 0.657], ["Be", 0.9602, 0.8313, 0.7116], ["O", 0.1712, 0.86, 0.8768], ["Be", 0.5006, 0.8014, 0.8076], ["Be", 0.1151, 0.1864, 0.7087]]}, "structure_after_r2scan": {"lattice_angstrom": [[9.228, 5.328, 0.0], [-9.228, 5.328, 0.0], [0.0, 0.0, 44.994]], "sites_fractional": [["Si", 0.002, 0.5046, 0.6099], ["Si", 0.1724, 0.831, 0.6105], ["Si", 0.0022, 0.9968, 0.6069], ["Si", 0.159, 0.3223, 0.61], ["Si", 0.3325, 0.6601, 0.6078], ["Si", 0.3329, 0.1684, 0.6074], ["Si", 0.4975, 0.4982, 0.6075], ["Si", 0.6744, 0.8337, 0.6086], ["Si", 0.506, 0.9968, 0.611], ["Si", 0.6605, 0.3329, 0.6096], ["Si", 0.8372, 0.6675, 0.6098], ["Si", 0.8339, 0.1641, 0.6094], ["C", 0.1691, 0.6661, 0.5946], ["C", 0.3379, 0.0001, 0.597], ["C", 0.1656, 0.1639, 0.5935], ["C", 0.3284, 0.4925, 0.5947], ["C", 0.5023, 0.8297, 0.5959], ["C", 0.4993, 0.3334, 0.5937], ["C", 0.6686, 0.6647, 0.5955], ["C", 0.8363, 0.0007, 0.5938], ["C", 0.6673, 0.167, 0.5964], ["C", 0.8321, 0.4981, 0.5964], ["C", 0.0041, 0.8303, 0.595], ["C", 0.9991, 0.3345, 0.5965], ["Si", 0.1668, 0.6666, 0.5531], ["Si", 0.3342, 0.9996, 0.5539], ["Si", 0.1663, 0.1665, 0.5525], ["Si", 0.3316, 0.4978, 0.553], ["Si", 0.5005, 0.8329, 0.5535], ["Si", 0.4999, 0.3334, 0.5526], ["Si", 0.6673, 0.6664, 0.5533], ["Si", 0.8338, 0.0003, 0.5527], ["Si", 0.6667, 0.1668, 0.5538], ["Si", 0.833, 0.4995, 0.5537], ["Si", 0.001, 0.8325, 0.5532], ["Si", 0.9999, 0.3338, 0.5538], ["C", 0.1667, 0.5, 0.5392], ["C", 0.3333, 0.8333, 0.5392], ["C", 0.1667, 1.0, 0.5392], ["C", 0.3333, 0.3333, 0.5392], ["C", 0.5, 0.6667, 0.5392], ["C", 0.5, 0.1667, 0.5392], ["C", 0.6667, 0.5, 0.5392], ["C", 0.8333, 0.8333, 0.5392], ["C", 0.6667, 1.0, 0.5392], ["C", 0.8333, 0.3333, 0.5392], ["C", 0.0, 0.6667, 0.5392], ["C", 0.0, 0.1667, 0.5392], ["Si", 0.1667, 0.5, 0.4971], ["Si", 0.3333, 0.8333, 0.4971], ["Si", 0.1667, 1.0, 0.4971], ["Si", 0.3333, 0.3333, 0.4971], ["Si", 0.5, 0.6667, 0.4971], ["Si", 0.5, 0.1667, 0.4971], ["Si", 0.6667, 0.5, 0.4971], ["Si", 0.8333, 0.8333, 0.4971], ["Si", 0.6667, 1.0, 0.4971], ["Si", 0.8333, 0.3333, 0.4971], ["Si", 0.0, 0.6667, 0.4971], ["Si", 0.0, 0.1667, 0.4971], ["C", 0.1667, 0.6667, 0.4831], ["C", 0.3333, 0.0, 0.4831], ["C", 0.1667, 0.1667, 0.4831], ["C", 0.3333, 0.5, 0.4831], ["C", 0.5, 0.8333, 0.4831], ["C", 0.5, 0.3333, 0.4831], ["C", 0.6667, 0.6667, 0.4831], ["C", 0.8333, 0.0, 0.4831], ["C", 0.6667, 0.1667, 0.4831], ["C", 0.8333, 0.5, 0.4831], ["C", 0.0, 0.8333, 0.4831], ["C", 0.0, 0.3333, 0.4831], ["Si", 0.1667, 0.6667, 0.4412], ["Si", 0.3333, 0.0, 0.4412], ["Si", 0.1667, 0.1667, 0.4412], ["Si", 0.3333, 0.5, 0.4412], ["Si", 0.5, 0.8333, 0.4412], ["Si", 0.5, 0.3333, 0.4412], ["Si", 0.6667, 0.6667, 0.4412], ["Si", 0.8333, 0.0, 0.4412], ["Si", 0.6667, 0.1667, 0.4412], ["Si", 0.8333, 0.5, 0.4412], ["Si", 0.0, 0.8333, 0.4412], ["Si", 0.0, 0.3333, 0.4412], ["C", 1.0, 0.5, 0.4273], ["C", 0.1667, 0.8333, 0.4273], ["C", 0.0, 0.0, 0.4273], ["C", 0.1667, 0.3333, 0.4273], ["C", 0.3333, 0.6667, 0.4273], ["C", 0.3333, 0.1667, 0.4273], ["C", 0.5, 0.5, 0.4273], ["C", 0.6667, 0.8333, 0.4273], ["C", 0.5, 1.0, 0.4273], ["C", 0.6667, 0.3333, 0.4273], ["C", 0.8333, 0.6667, 0.4273], ["C", 0.8333, 0.1667, 0.4273], ["Si", 1.0, 0.5, 0.3852], ["Si", 0.1667, 0.8333, 0.3852], ["Si", 0.0, 0.0, 0.3852], ["Si", 0.1667, 0.3333, 0.3852], ["Si", 0.3333, 0.6667, 0.3852], ["Si", 0.3333, 0.1667, 0.3852], ["Si", 0.5, 0.5, 0.3852], ["Si", 0.6667, 0.8333, 0.3852], ["Si", 0.5, 1.0, 0.3852], ["Si", 0.6667, 0.3333, 0.3852], ["Si", 0.8333, 0.6667, 0.3852], ["Si", 0.8333, 0.1667, 0.3852], ["C", 0.1667, 0.6667, 0.3712], ["C", 0.3333, 0.0, 0.3712], ["C", 0.1667, 0.1667, 0.3712], ["C", 0.3333, 0.5, 0.3712], ["C", 0.5, 0.8333, 0.3712], ["C", 0.5, 0.3333, 0.3712], ["C", 0.6667, 0.6667, 0.3712], ["C", 0.8333, 0.0, 0.3712], ["C", 0.6667, 0.1667, 0.3712], ["C", 0.8333, 0.5, 0.3712], ["C", 0.0, 0.8333, 0.3712], ["C", 0.0, 0.3333, 0.3712], ["H", 0.1667, 0.6667, 0.3474], ["H", 0.3333, 0.0, 0.3474], ["H", 0.1667, 0.1667, 0.3474], ["H", 0.3333, 0.5, 0.3474], ["H", 0.5, 0.8333, 0.3474], ["H", 0.5, 0.3333, 0.3474], ["H", 0.6667, 0.6667, 0.3474], ["H", 0.8333, 0.0, 0.3474], ["H", 0.6667, 0.1667, 0.3474], ["H", 0.8333, 0.5, 0.3474], ["H", 0.0, 0.8333, 0.3474], ["H", 0.0, 0.3333, 0.3474], ["Si", 0.9981, 0.501, 0.0061], ["Si", 0.1706, 0.8402, 0.9979], ["Si", 0.9985, 0.0094, 0.9992], ["Si", 0.173, 0.3375, 0.9992], ["Si", 0.3374, 0.6646, 0.9981], ["Si", 0.3277, 0.1646, 0.001], ["Si", 0.5044, 0.4995, 0.0009], ["Si", 0.6624, 0.8301, 0.0018], ["Si", 0.4961, 0.0053, 0.0007], ["Si", 0.6608, 0.331, 0.9997], ["Si", 0.8302, 0.674, 0.9973], ["Si", 0.8236, 0.1623, 0.0002], ["C", 0.168, 0.6676, 0.0118], ["C", 0.3309, 0.0013, 0.0154], ["C", 0.165, 0.1704, 0.0147], ["C", 0.336, 0.5015, 0.0139], ["C", 0.4962, 0.8354, 0.0133], ["C", 0.4973, 0.3311, 0.0146], ["C", 0.6664, 0.6666, 0.0156], ["C", 0.8296, 0.9998, 0.0142], ["C", 0.6651, 0.1693, 0.0149], ["C", 0.8309, 0.5027, 0.012], ["C", 0.0006, 0.8382, 0.0114], ["C", 0.9989, 0.3323, 0.0121], ["Si", 0.1677, 0.6675, 0.0558], ["Si", 0.3327, 0.0004, 0.0562], ["Si", 0.1668, 0.1673, 0.056], ["Si", 0.3345, 0.5002, 0.0557], ["Si", 0.4988, 0.8333, 0.0556], ["Si", 0.4991, 0.3322, 0.0561], ["Si", 0.6669, 0.6667, 0.0563], ["Si", 0.8325, 0.9994, 0.0559], ["Si", 0.6657, 0.1666, 0.0562], ["Si", 0.8322, 0.5007, 0.0559], ["Si", 0.0001, 0.835, 0.0546], ["Si", 1.0, 0.3325, 0.0561], ["C", 0.1667, 0.5, 0.0698], ["C", 0.3333, 0.8333, 0.0698], ["C", 0.1667, 1.0, 0.0698], ["C", 0.3333, 0.3333, 0.0698], ["C", 0.5, 0.6667, 0.0698], ["C", 0.5, 0.1667, 0.0698], ["C", 0.6667, 0.5, 0.0698], ["C", 0.8333, 0.8333, 0.0698], ["C", 0.6667, 1.0, 0.0698], ["C", 0.8333, 0.3333, 0.0698], ["C", 0.0, 0.6667, 0.0698], ["C", 0.0, 0.1667, 0.0698], ["Si", 0.1667, 0.5, 0.1119], ["Si", 0.3333, 0.8333, 0.1119], ["Si", 0.1667, 1.0, 0.1119], ["Si", 0.3333, 0.3333, 0.1119], ["Si", 0.5, 0.6667, 0.1119], ["Si", 0.5, 0.1667, 0.1119], ["Si", 0.6667, 0.5, 0.1119], ["Si", 0.8333, 0.8333, 0.1119], ["Si", 0.6667, 1.0, 0.1119], ["Si", 0.8333, 0.3333, 0.1119], ["Si", 0.0, 0.6667, 0.1119], ["Si", 0.0, 0.1667, 0.1119], ["C", 0.1667, 0.6667, 0.1259], ["C", 0.3333, 0.0, 0.1259], ["C", 0.1667, 0.1667, 0.1259], ["C", 0.3333, 0.5, 0.1259], ["C", 0.5, 0.8333, 0.1259], ["C", 0.5, 0.3333, 0.1259], ["C", 0.6667, 0.6667, 0.1259], ["C", 0.8333, 0.0, 0.1259], ["C", 0.6667, 0.1667, 0.1259], ["C", 0.8333, 0.5, 0.1259], ["C", 0.0, 0.8333, 0.1259], ["C", 0.0, 0.3333, 0.1259], ["Si", 0.1667, 0.6667, 0.1679], ["Si", 0.3333, 0.0, 0.1679], ["Si", 0.1667, 0.1667, 0.1679], ["Si", 0.3333, 0.5, 0.1679], ["Si", 0.5, 0.8333, 0.1679], ["Si", 0.5, 0.3333, 0.1679], ["Si", 0.6667, 0.6667, 0.1679], ["Si", 0.8333, 0.0, 0.1679], ["Si", 0.6667, 0.1667, 0.1679], ["Si", 0.8333, 0.5, 0.1679], ["Si", 0.0, 0.8333, 0.1679], ["Si", 0.0, 0.3333, 0.1679], ["C", 1.0, 0.5, 0.1817], ["C", 0.1667, 0.8333, 0.1817], ["C", 0.0, 0.0, 0.1817], ["C", 0.1667, 0.3333, 0.1817], ["C", 0.3333, 0.6667, 0.1817], ["C", 0.3333, 0.1667, 0.1817], ["C", 0.5, 0.5, 0.1817], ["C", 0.6667, 0.8333, 0.1817], ["C", 0.5, 1.0, 0.1817], ["C", 0.6667, 0.3333, 0.1817], ["C", 0.8333, 0.6667, 0.1817], ["C", 0.8333, 0.1667, 0.1817], ["Si", 1.0, 0.5, 0.2238], ["Si", 0.1667, 0.8333, 0.2238], ["Si", 0.0, 0.0, 0.2238], ["Si", 0.1667, 0.3333, 0.2238], ["Si", 0.3333, 0.6667, 0.2238], ["Si", 0.3333, 0.1667, 0.2238], ["Si", 0.5, 0.5, 0.2238], ["Si", 0.6667, 0.8333, 0.2238], ["Si", 0.5, 1.0, 0.2238], ["Si", 0.6667, 0.3333, 0.2238], ["Si", 0.8333, 0.6667, 0.2238], ["Si", 0.8333, 0.1667, 0.2238], ["C", 0.1667, 0.6667, 0.2379], ["C", 0.3333, 0.0, 0.2379], ["C", 0.1667, 0.1667, 0.2379], ["C", 0.3333, 0.5, 0.2379], ["C", 0.5, 0.8333, 0.2379], ["C", 0.5, 0.3333, 0.2379], ["C", 0.6667, 0.6667, 0.2379], ["C", 0.8333, 0.0, 0.2379], ["C", 0.6667, 0.1667, 0.2379], ["C", 0.8333, 0.5, 0.2379], ["C", 0.0, 0.8333, 0.2379], ["C", 0.0, 0.3333, 0.2379], ["H", 0.1667, 0.6667, 0.2616], ["H", 0.3333, 0.0, 0.2616], ["H", 0.1667, 0.1667, 0.2616], ["H", 0.3333, 0.5, 0.2616], ["H", 0.5, 0.8333, 0.2616], ["H", 0.5, 0.3333, 0.2616], ["H", 0.6667, 0.6667, 0.2616], ["H", 0.8333, 0.0, 0.2616], ["H", 0.6667, 0.1667, 0.2616], ["H", 0.8333, 0.5, 0.2616], ["H", 0.0, 0.8333, 0.2616], ["H", 0.0, 0.3333, 0.2616], ["Be", 0.9055, 0.5835, 0.6645], ["O", 0.6303, 0.1887, 0.6905], ["Be", 0.3372, 0.1501, 0.6919], ["Be", 0.423, 0.1609, 0.7867], ["O", 0.647, 0.8038, 0.9663], ["Be", 0.5295, 0.0104, 0.9069], ["Be", 0.0026, 0.7882, 0.8795], ["O", 0.2467, 0.3091, 0.7305], ["Be", 0.5702, 0.6241, 0.8475], ["Be", 0.3292, 0.5088, 0.8173], ["O", 0.5387, 0.8818, 0.9219], ["Be", 0.3219, 0.9479, 0.8861], ["O", 0.8213, 0.4777, 0.6893], ["Be", 0.0536, 0.9886, 0.8496], ["Be", 0.0789, 0.1731, 0.8947], ["O", 0.3498, 0.4547, 0.7841], ["O", 0.0112, 0.9939, 0.6433], ["O", 0.2108, 0.6656, 0.6933], ["Be", 0.7666, 0.5396, 0.8577], ["O", 0.4646, 0.957, 0.8747], ["O", 0.6846, 0.9647, 0.6934], ["O", 0.0638, 0.3019, 0.8784], ["Be", 0.186, 0.6578, 0.6597], ["O", 0.8317, 0.1473, 0.646], ["O", 0.4756, 0.3331, 0.9162], ["Be", 0.6426, 0.1706, 0.7242], ["Be", 0.6086, 0.8157, 0.9027], ["O", 0.558, 0.0159, 0.7377], ["Be", 0.5165, 0.3722, 0.8814], ["Be", 0.3785, 0.3289, 0.7818], ["O", 0.5802, 0.6759, 0.9211], ["O", 0.3009, 0.4987, 0.9092], ["O", 0.873, 0.87, 0.6925], ["O", 0.307, 0.1538, 0.9648], ["Be", 0.3959, 0.5584, 0.6608], ["O", 0.6448, 0.3178, 0.9632], ["O", 0.517, 0.5182, 0.8734], ["O", 0.3572, 0.0365, 0.9158], ["Be", 0.7443, 0.6742, 0.7539], ["O", 0.6291, 0.2093, 0.8223], ["Be", 0.0371, 0.5855, 0.8069], ["Be", 0.6447, 0.3789, 0.7531], ["O", 0.9986, 0.5746, 0.7398], ["O", 0.2466, 0.437, 0.8441], ["O", 0.2932, 0.1844, 0.8024], ["O", 0.1472, 0.1502, 0.855], ["Be", 0.5023, 0.6235, 0.7843], ["Be", 0.3683, 0.3915, 0.7068], ["Be", 0.7849, 0.8216, 0.8611], ["Be", 0.0795, 0.4965, 0.7552], ["O", 0.6608, 0.6528, 0.7824], ["Be", 0.2766, 0.4917, 0.9423], ["Be", 0.5452, 0.0546, 0.81], ["Be", 0.7272, 0.3095, 0.898], ["O", 0.3261, 0.1938, 0.643], ["Be", 0.5055, 0.0539, 0.6766], ["Be", 0.9822, 0.5271, 0.8858], ["Be", 0.4584, 0.5411, 0.9023], ["Be", 0.4152, 0.9379, 0.756], ["Be", 0.2806, 0.5872, 0.7078], ["O", 0.2394, 0.5481, 0.7402], ["Be", 0.5621, 0.9169, 0.8565], ["O", 0.6468, 0.1668, 0.9153], ["O", 0.9238, 0.1288, 0.9138], ["O", 0.0039, 0.0586, 0.964], ["O", 0.0291, 0.2422, 0.8136], ["Be", 0.2184, 0.4024, 0.7532], ["O", 0.1275, 0.2797, 0.6463], ["O", 0.9223, 0.42, 0.8118], ["O", 0.707, 0.8506, 0.6444], ["O", 0.7314, 0.3126, 0.7406], ["O", 0.3177, 0.6346, 0.6442], ["Be", 0.0325, 0.3807, 0.7991], ["O", 0.1511, 0.5674, 0.7876], ["Be", 0.1987, 0.4716, 0.877], ["Be", 0.9055, 0.9417, 0.7553], ["Be", 0.9241, 0.6503, 0.7585], ["O", 0.854, 0.6846, 0.6465], ["O", 0.6277, 0.3405, 0.6455], ["O", 0.5357, 0.9905, 0.6469], ["O", 0.1893, 0.1648, 0.9157], ["O", 0.497, 0.3044, 0.7688], ["O", 0.7999, 0.1507, 0.964], ["O", 0.1916, 0.3445, 0.9625], ["Be", 0.7642, 0.3586, 0.8151], ["Be", 0.8398, 0.9926, 0.7046], ["O", 0.3517, 0.6468, 0.9617], ["O", 0.4955, 0.0348, 0.965], ["O", 0.4284, 0.0242, 0.786], ["O", 0.5643, 0.9323, 0.8228], ["Be", 0.1711, 0.1724, 0.9492], ["Be", 0.1494, 0.7211, 0.7214], ["Be", 0.157, 0.7162, 0.8594], ["Be", 0.9739, 0.2068, 0.6652], ["Be", 0.5873, 0.2997, 0.8436], ["O", 0.1222, 0.7196, 0.8272], ["Be", 0.2906, 0.6818, 0.7647], ["O", 0.0133, 0.5382, 0.6462], ["O", 0.3724, 0.5285, 0.6933], ["O", 0.1888, 0.8132, 0.6466], ["Be", 0.6616, 0.6682, 0.9509], ["O", 0.14, 0.5839, 0.8766], ["O", 0.7912, 0.9621, 0.7405], ["Be", 0.5095, 0.7626, 0.9443], ["O", 0.7375, 0.6866, 0.8413], ["O", 0.0642, 0.9364, 0.8185], ["Be", 0.6555, 0.9579, 0.727], ["O", 0.2693, 0.8022, 0.7476], ["O", 0.4317, 0.2508, 0.8556], ["Be", 0.8593, 0.8463, 0.6593], ["O", 0.1799, 0.1169, 0.6907], ["O", 0.0349, 0.0672, 0.7712], ["Be", 0.7526, 0.6186, 0.8082], ["O", 0.923, 0.6653, 0.7933], ["O", 0.7482, 0.5402, 0.7442], ["Be", 0.3337, 0.9952, 0.9493], ["O", 0.4782, 0.4891, 0.6441], ["O", 0.0436, 0.33, 0.7634], ["O", 0.4805, 0.6485, 0.8228], ["Be", 0.0134, 0.1932, 0.7812], ["Be", 0.8357, 0.4685, 0.7245], ["Be", 0.1277, 0.0598, 0.7963], ["O", 0.9084, 0.798, 0.7461], ["O", 0.6557, 0.849, 0.8704], ["O", 0.9732, 0.1634, 0.6973], ["O", 0.8058, 0.6747, 0.9622], ["Be", 0.4744, 0.3427, 0.6579], ["O", 0.3543, 0.0167, 0.6865], ["Be", 0.2068, 0.8829, 0.6795], ["O", 0.9401, 0.8906, 0.8729], ["Be", 0.6846, 0.9813, 0.6603], ["Be", 0.3393, 0.1764, 0.9139], ["Be", 0.6491, 0.1666, 0.9492], ["O", 0.5277, 0.4964, 0.9648], ["O", 0.6726, 0.3813, 0.8753], ["O", 0.7058, 0.4629, 0.8241], ["Be", 0.0438, 0.7877, 0.8127], ["O", 0.9133, 0.6221, 0.8759], ["O", 0.4489, 0.3196, 0.6921], ["Be", 0.2946, 0.2043, 0.8393], ["Be", 0.5419, 0.3719, 0.9469], ["Be", 0.6961, 0.3365, 0.6771], ["O", 0.0815, 0.8019, 0.7018], ["Be", 0.9385, 0.2672, 0.8991], ["Be", 0.8951, 0.0976, 0.9457], ["O", 0.4542, 0.7401, 0.7753], ["O", 0.8916, 0.3809, 0.9018], ["Be", 0.1086, 0.2793, 0.8446], ["O", 0.2033, 0.8571, 0.9632], ["Be", 0.158, 0.1365, 0.6575], ["Be", 0.9596, 0.8258, 0.7118], ["O", 0.1677, 0.8508, 0.8768], ["Be", 0.4998, 0.7904, 0.8071], ["Be", 0.1209, 0.1928, 0.7103]]}, "definitions": "The barrier for holes is the channel's valence edge less the insulator's, and that for electrons is the insulator's conduction edge less the channel's. By our own rule, the glass's valence edge passes over one filled level for every 20 anions, which in oxides usually puts it 0.2 to 0.7 eV under the highest, and with nitrogen can put it further. Its conduction edge passes over up to as many empty levels that are spread over fewer than ten atoms.", "run_times": ["r²SCAN and HSE06 on the channel's crystal (8 atoms): 8 s on 16 vCPUs (Intel Xeon).", "melt, quench and vibrations of the glass with PET-MAD, 6 runs (152 atoms): 3,662 to 5,825 s each on 4 vCPUs (AMD EPYC).", "r²SCAN relaxation of the glass in the DFT code, 6 runs (152 atoms): 61 to 230 s each on 16 vCPUs (AMD EPYC, Intel Xeon).", "levels of the glass in the DFT code, once with HSE06 and twice with dielectric-dependent PBE0, 6 runs (152 atoms): 126 to 235 s each on 16 vCPUs (AMD EPYC, Intel Xeon).", "melt and quench of the insulator on the channel with PET-MAD, 10 runs (322 atoms): 1,888 to 2,488 s each on 16 vCPUs (AMD EPYC).", "r²SCAN relaxation of the stack in the DFT code, 10 runs (418 atoms): 136 to 324 s each on 16 vCPUs (AMD EPYC)."]}